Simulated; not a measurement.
{"formula": "KZnAlF6", "space_group": "Pnma", "property": "effective masses", "method": {"name": "r²SCAN without spin–orbit coupling or phonons, as the bare bands' conductivity masses, averaged over each edge's carriers at 300 K", "program": "The DFT code and BoltzTraP2 26.3.1", "known_error": "We have no test on bands as narrow as its holes', whose masses depend strongly on the functional, and whose real carriers often hop as small polarons, while in our tests the electrons' masses of 12 semiconductors were 8% off HSE06's."}, "notes": ["A carrier's mass is the harmonic mean over directions.", "The distance to the next band is the least at one k-point, among the states within 0.1 eV of the edge.", "Values are capped at 50 mₑ. A heavier mass is only rough, and the interpolation's noise can make it far too light.", "The remaining notes are on the crystal's structure and ground state.", "The gap of a halide in r²SCAN is typically 25 to 35% too narrow, by our tests."], "structure": {"cell": {"a": 6.815, "b": 7.013, "c": 9.671}, "sites": [["K", "4c", 0.0106, 0.25, 0.3814], ["Zn", "4c", 0.1921, 0.25, 0.7299], ["Al", "4a", 0, 0, 0], ["F", "4c", 0.0646, 0.25, 0.0181], ["F", "4c", 0.425, 0.25, 0.844], ["F", "8d", 0.1103, 0.5036, 0.8315], ["F", "8d", 0.2337, 0.5591, 0.075]], "relaxed_in": "r²SCAN", "starting_structure": "a calculated one from the Open Quantum Materials Database"}, "values": {"electron_mass_mₑ": 0.58, "electron_masses_by_direction_mₑ": {"along a": 0.55, "along c": 0.59, "along b": 0.6}, "electron_density_of_states_mass_mₑ": 0.58, "effective_density_of_conduction_states_at_300_K_per_cm3": 1.1e+19, "conduction_bottom_at": "Γ", "distance_to_the_next_conduction_band_eV": 1.17, "hole_mass_mₑ": 5.2, "hole_masses_by_direction_mₑ": {"along a": 1.8, "along b": "over 50", "along c": "over 50"}, "hole_density_of_states_mass_mₑ": 12, "effective_density_of_valence_states_at_300_K_per_cm3": 1e+21, "valence_top_at": "Γ", "distance_to_the_next_valence_band_eV": 0.0}, "ground_state": {"method": "r²SCAN", "program": "dft", "energy_above_hull_meV_per_atom": 0, "magnetic_order": "none"}, "notes_on_the_results": {"notes": ["Holes, whose edge lies at Γ: 1.79 mₑ along a, 120 along b and 130 along c, with a harmonic mean of 5.21. Their density-of-states mass, with all bands and valleys, is 11.7 mₑ. At the edge's own wavevector, the next band lies 0.02 eV lower. Among the states within 0.1 eV of the edge, that vertical distance falls to zero.", "The remaining notes are on the crystal's structure and ground state.", "The crystal's relaxation began in space group P2_1/c with 36 atoms in the primitive cell, and ended within 0.03 Å of the higher symmetry of space group Pnma."]}, "run_times": {"this_property": ["r²SCAN single point with band energies, 5 runs (36 atoms, 24 k-points): from 7 s (bands at 30 k-points) to 53 s (bands at 320 k-points) on 16 vCPUs, summing to 2.2 min.", "BoltzTraP2, band interpolation and Boltzmann transport (36 atoms, 5 bands, 420 irreducible k-points): 4 s on 4 vCPUs (AMD EPYC).", "Together these used 36 vCPU-minutes."]}}